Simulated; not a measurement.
{"subject": "Segregation of F to the coincidence interface of Cu(111) with N-terminated TiN(111)", "series": ["Guests at the coincidence interface of Cu(111) with N-terminated TiN(111), in which the guest changes", "F at the interfaces of Cu (fcc), in which the other material or the faces that meet changes"], "method": "Plane-wave PAW r²SCAN, at a cutoff of 570 eV, with no spin–orbit coupling, zero-point energy or entropy. The periodic cell has 147 sites and one guest for every 0.66 nm² of the interface, 8.8 Å from its images. Its size is fixed, and its second interface, whose atoms are held, is 14.0 Å away across the Cu. The learned potential PET-MAD proposed forms at the interface from 49 starts. r²SCAN relaxed 6 of those forms, mostly the likeliest to be lowest. The perfect crystal, in a cell of 108 sites, was searched likewise. The starts had the guest both on sites and in holes, and an atom that it replaces goes to the perfect crystal. A guest beside a vacancy wasn't tried, and a large one may lie lower there. Nor was it tried on the sites of the TiN or inside that, where it may lie lower. Relaxations ran to 0.015 eV/Å, looser than the program's default, on 6 k-points with a Gaussian smearing of 0.25 eV. Each energy is a single point on 36 k-points, at a smearing of 0.15 eV, with a search for lower electronic states, extrapolated to no smearing. In those the program solves a few k-points and interpolates to the rest, which isn't its default, and the search's trials take a coarser mesh. The other cells' meshes are about as dense. The other methods are such single points on r²SCAN's lowest structures, scaled to their own volume of Cu: PBEsol (510 eV, lengths × 0.9964) and RPBE (510 eV, lengths × 1.0269). Neighbours are an element's atoms up to 1.25 times as far as its nearest. A segregation energy is a form's energy less that of the guest's lowest form in the perfect crystal, so a negative one means that the interface binds it. Whether the guest would dissolve or precipitate isn't tested.", "known_errors": "In our tests on 6 cases at interfaces, twice the area moved the lowest segregation energy by 0.04 eV on average (8% of the mean size, and at most 0.11 eV), and the change in the work of separation by 0.07 eV on average (8% of the mean size, and at most 0.18 eV). Harder searches on other potentials found a form over 0.05 eV lower, in the bulk or at the interface, in none of 20 random cases, and on the faces in 4 of 20. None of those tests had a compound wire or SiO2. ", "lab_check": "Too few measurements could be compared to pass or fail our segregation energies at interfaces. Against the only one, a loosely measured enthalpy at Al's interface with Al₂O₃, r²SCAN bound the guest too weakly, by 57% of the measured size.", "clean_interface": {"method": "r²SCAN", "surface_cells_of_wire_and_partner": [4, 3], "angle_between_their_shortest_lattice_vectors_deg": 30.0, "wire_strain_percent": 0, "partner_principal_strains_percent": [-2.4, -2.4], "wire_thickness_A": 14.0, "partner_thickness_A": 8.9, "wire_atoms_in_a_full_layer": 12, "wire_atoms_added_at_the_interface": 0, "wires_outer_layers": [{"atoms": 12, "spacing_from_the_partners_first_layer_A": 1.69}], "pairs_across_the_interface": {"Cu-N": {"shortest_A": 1.9, "within_2.44_A": {"pairs_per_nm2": 31.6, "mean_A": 2.13}}, "Cu-Ti": {"shortest_A": 2.81, "within_3.5_A": {"pairs_per_nm2": 27.1, "mean_A": 3.06}}}, "work_of_separation_J_m2": 2.07, "work_of_parting_one_layer_within_the_wire_J_m2": 3.47, "found_by": "learned potentials' searches over translations and the number of the wire's atoms, with the lowest forms relaxed in r²SCAN. The orientation and termination were chosen, and the interface was kept sharp."}, "in_the_perfect_crystal": [{"form": "in place of Cu", "r²SCAN": {"site_without_the_guest": {"neighbours": "12 Cu at a mean 2.53 Å", "Voronoi_volume_A3": 11.4}, "guest_off_that_site_A": 0.41, "guest_to_neighbours_A": {"Cu": [2.27, 2.3, 2.31, 2.34, 2.56, 2.56, 2.62, 2.62, 2.81, 2.83, 2.84]}, "guest_Voronoi_volume_A3": 11.7, "largest_move_of_the_host_A": 0.05, "guest_Bader_charge_e": -0.75}}, {"form": "interstitial", "r²SCAN": {"nearest_site_of_the_clean_cell_A": 1.54, "guest_to_neighbours_A": {"Cu": [1.92, 1.92, 1.93, 1.93]}, "guest_Voronoi_volume_A3": 9.8, "largest_move_of_the_host_A": 0.38, "guest_Bader_charge_e": -0.76, "above_the_lowest_eV": 0.9}}], "at_the_interface": [{"form": "in place of Cu, 1.4 Å from the plane", "such_places_per_nm2": 13.55, "r²SCAN": {"site_without_the_guest": {"neighbours": "2 N at a mean 2.17 Å, 9 Cu at a mean 2.53 Å and 3 Ti at a mean 3.28 Å", "Voronoi_volume_A3": 10.9}, "guest_off_that_site_A": 0.65, "guest_to_neighbours_A": {"Cu": [2.09, 2.16, 2.3, 2.34, 2.49, 2.5], "N": [2.7, 2.71, 3.24]}, "guest_Voronoi_volume_A3": 11.1, "largest_move_of_the_host_A": 0.14, "guest_Bader_charge_e": -0.75, "segregation_energy_eV": -0.87}}, {"form": "in place of Cu, 1.0 Å from the plane (the tightest site)", "such_places_per_nm2": 4.52, "r²SCAN": {"site_without_the_guest": {"neighbours": "1 N at a mean 1.90 Å and 9 Cu at a mean 2.50 Å", "Voronoi_volume_A3": 10.6}, "guest_off_that_site_A": 0.46, "guest_to_neighbours_A": {"Cu": [2.14, 2.14, 2.15, 2.61, 2.61, 2.62, 2.65, 2.65, 2.66], "N": [2.44]}, "guest_Voronoi_volume_A3": 11.0, "largest_move_of_the_host_A": 0.08, "guest_Bader_charge_e": -0.75, "segregation_energy_eV": -0.49}}, {"form": "in place of Cu, 2.9 Å from the plane", "such_places_per_nm2": 13.55, "r²SCAN": {"site_without_the_guest": {"neighbours": "12 Cu at a mean 2.52 Å", "Voronoi_volume_A3": 11.4}, "guest_off_that_site_A": 0.47, "guest_to_neighbours_A": {"Cu": [2.16, 2.23, 2.27, 2.45, 2.49, 2.56, 2.64]}, "guest_Voronoi_volume_A3": 11.6, "largest_move_of_the_host_A": 0.08, "guest_Bader_charge_e": -0.75, "segregation_energy_eV": 0.12}}, {"form": "in place of Cu, 2.9 Å from the plane (the roomiest site)", "such_places_per_nm2": 4.52, "r²SCAN": {"site_without_the_guest": {"neighbours": "12 Cu at a mean 2.53 Å", "Voronoi_volume_A3": 11.5}, "guest_off_that_site_A": 0.57, "guest_to_neighbours_A": {"Cu": [2.18, 2.19, 2.19, 2.59, 2.6, 2.61, 2.61, 2.61, 2.62]}, "guest_Voronoi_volume_A3": 11.6, "largest_move_of_the_host_A": 0.09, "guest_Bader_charge_e": -0.75, "segregation_energy_eV": 0.14}}, {"form": "interstitial, 1.5 Å from the plane", "such_places_per_nm2": 13.55, "r²SCAN": {"nearest_site_of_the_clean_cell_A": 0.82, "guest_to_neighbours_A": {"Cu": [1.93, 2.05, 2.06, 2.21, 2.28]}, "guest_Voronoi_volume_A3": 9.7, "largest_move_of_the_host_A": 1.14, "guest_Bader_charge_e": -0.78, "segregation_energy_eV": 0.44}}, {"form": "interstitial, 1.3 Å from the plane", "such_places_per_nm2": 13.55, "r²SCAN": {"nearest_site_of_the_clean_cell_A": 1.42, "guest_to_neighbours_A": {"Cu": [1.93, 1.93, 1.95, 1.95], "N": [2.58, 2.74]}, "guest_Voronoi_volume_A3": 9.7, "largest_move_of_the_host_A": 0.54, "guest_Bader_charge_e": -0.76, "segregation_energy_eV": 0.62}}], "lowest_form": {"segregation_energy_eV": {"r²SCAN": -0.87, "PBEsol": -0.73, "RPBE": -0.81}, "agreement": "The methods agree on the sign. In r²SCAN, PBEsol and RPBE the interface binds the guest. They span 0.14 eV, or 16% of the largest."}, "cohesion": {"method": "The cell is parted between its two materials by 13 Å of vacuum, with a dipole correction, and relaxed. The change in the work of separation is the guest's energy on the faces less that in its lowest form at the interface (Rice and Wang's measure), so a positive one strengthens it and a negative one embrittles it. This is ideal brittle parting, with no plasticity, and it matters only as far as the guest gathers there. r²SCAN relaxed 5 forms on the faces, all but one from the potential. The two materials stay joined at the cell's second interface.", "lab_check": "This sort missed its lab check, of the sign of a guest's effect on adhesion. With the guest in the lowest form that counted on either face, r²SCAN (in some cases r²SCAN+rVV10) had the right sign in 12 of 13 cases where it lowers a measured adhesion, and in 6 of 11 where it raises one (3 of 11 before we found values on oxides' faces unsound, and stopped counting them). With the guest kept on the wire's face those were 9 of 13 and 9 of 11. Most of the measurements are loose, and a bare face can be far more reactive than a real one.", "with_the_guest_on_the_face_of_the_wire": {"form": "added, 1.4 Å beyond the outermost plane of the face of Cu", "r²SCAN": {"guest_to_neighbours_A": {"Cu": [2.05, 2.05, 2.06]}, "largest_move_of_the_host_A": 0.09, "guest_Bader_charge_e": -0.72, "change_in_work_function_eV": 0.21, "segregation_energy_eV": -2.43}, "change_in_work_of_separation_eV_per_guest": {"r²SCAN": -1.56, "PBEsol": -1.76, "RPBE": -1.41}, "at_this_coverage": {"r²SCAN": {"J_m2": -0.38, "percent_of_the_clean_work": -18.2}}, "agreement": "The methods agree on the sign. In r²SCAN, PBEsol and RPBE it lowers the work of this parting, which isn't the easiest. They span 0.35 eV, or 20% of the largest."}, "with_the_guest_on_the_face_of_the_other_material": {"form": "added, on an atom of Ti that has come out through the N layer of the face of TiN", "r²SCAN": {"guest_to_neighbours_A": {"Ti": [1.76]}, "largest_move_of_the_host_A": 1.73, "guest_Bader_charge_e": -0.63, "change_in_work_function_eV": 0.02, "segregation_energy_eV": -3.52}, "change_in_work_of_separation_eV_per_guest": {"r²SCAN": -2.65, "RPBE": -2.53}, "at_this_coverage": {"r²SCAN": {"J_m2": -0.64, "percent_of_the_clean_work": -30.9}}}}, "structure": {"about": "The lowest form at the interface, relaxed in r²SCAN, in Å, from the guest outwards. The interface is normal to z.", "cell": [[7.585, 4.379, 0.0], [-7.585, 4.379, 0.0], [0.0, 0.0, 22.909]], "atoms": "F 0.00 0.00 0.00; Cu -1.09 0.77 -1.61; Cu 0.24 -1.53 -1.52; Cu 1.53 0.76 -1.54; Cu -2.30 0.00 0.44; Cu -1.02 2.19 0.62; Cu -1.01 -2.20 0.62; N 0.26 1.51 2.22; N 0.26 -1.51 2.23; Cu 1.47 -2.19 0.63; Cu 1.48 2.18 0.64; Cu 2.77 0.00 0.44; Cu -2.32 -1.49 -1.52; N -2.26 0.00 2.33; Cu 0.24 2.91 -1.50; Ti 1.08 0.00 3.17; Cu 2.76 -1.48 -1.50; N 2.79 0.00 2.32; Cu -1.03 -0.74 -3.57; Ti -1.41 1.46 3.26; Ti -1.41 -1.47 3.26; Cu 0.24 1.46 -3.59; Cu 1.50 -0.73 -3.57; Cu -3.57 0.73 -1.51; Cu -2.29 2.92 -1.45; Cu -1.04 -3.64 -1.50; Cu -3.55 -2.20 0.59; Cu -3.57 2.21 0.59; N -2.28 2.92 2.21; N -2.28 -2.93 2.20; Cu 4.03 0.72 -1.50; Cu -2.31 1.47 -3.59; Ti 1.11 2.92 3.30; Ti 1.11 -2.93 3.30; Cu 0.24 -2.93 -3.57; N -0.58 0.00 4.59; Cu 2.78 1.47 -3.57; Cu -4.79 0.00 0.61; Cu -3.56 -0.74 -3.56; Ti 3.63 1.47 3.29; Ti 3.63 -1.47 3.29; Ti -3.94 0.00 3.29; Cu -2.29 -2.93 -3.57; Cu -1.03 3.64 -3.56; N 1.94 1.45 4.60; N 1.94 -1.46 4.60; Cu -4.84 -1.46 -1.43; Cu 5.32 -0.01 0.60; Cu 4.03 -0.74 -3.56; N -4.79 1.45 2.21; N -4.79 -1.46 2.22; N -0.59 2.92 4.61; N -0.59 -2.92 4.61; Cu 0.24 0.00 -5.63; N -3.11 1.46 4.60; N -3.11 -1.47 4.60; Ti 0.26 1.45 5.82; Ti 0.26 -1.46 5.83; Cu -2.29 -0.01 -5.64; Cu -1.02 2.19 -5.63; Cu -1.02 -2.20 -5.63; Cu -4.82 1.46 -3.58; Cu 1.51 2.19 -5.63; Cu 1.50 -2.19 -5.63; Ti -2.28 0.00 5.83; Cu 2.77 0.00 -5.63; Cu -6.07 0.74 -1.49; N 4.47 0.00 4.60; Ti 2.78 0.00 5.82; Ti -2.28 2.91 5.83; Ti -2.28 -2.92 5.83; Ti 6.16 0.00 3.28; Cu -3.55 -2.19 -5.63; Cu -3.55 2.19 -5.63; Cu -6.08 -0.73 -3.55; N 1.09 0.00 7.06; N -5.63 0.00 4.61; Cu -7.33 -0.01 0.45; N -1.43 1.46 7.06; N -1.43 -1.46 7.06; Cu -4.81 0.00 -5.63; N -7.33 0.00 2.35; Ti -4.80 1.45 5.84; Ti -4.80 -1.46 5.84; N 1.10 2.91 7.06; N 1.10 -2.92 7.06; Cu 5.30 -0.01 -5.63; Cu -1.02 0.73 -7.69; Cu 0.24 -1.46 -7.68; Cu 1.51 0.73 -7.69; N 3.63 1.46 7.06; N 3.63 -1.46 7.06; N -3.96 0.00 7.06; Cu -2.29 -1.47 -7.69; Cu 0.24 2.91 -7.69; Cu 2.77 -1.47 -7.69; Ti -0.58 0.00 8.38; Cu -3.55 0.73 -7.70; Cu -2.29 2.91 -7.68; Cu -1.02 -3.65 -7.69; Cu 4.04 0.73 -7.69; Ti 1.94 1.46 8.38; Ti 1.94 -1.47 8.38; Ti -0.59 2.91 8.38; Ti -0.59 -2.92 8.38; Ti -3.12 1.46 8.38; Ti -3.12 -1.47 8.38; Cu -4.81 -1.46 -7.68; Cu -7.34 -0.01 -5.62; N 6.15 0.00 7.06; Ti -7.33 0.00 5.84; Ti 4.47 0.00 8.38; N 0.25 1.46 9.46; N 0.25 -1.46 9.47; N -2.28 0.00 9.33; N 2.78 0.00 9.33; Cu -1.01 -0.74 -9.74; Cu -6.07 0.73 -7.69; Cu 1.50 -0.73 -9.74; Cu 0.25 1.46 -9.79; Ti -5.64 0.00 8.38; Cu -2.28 1.47 -9.74; N -2.28 -2.92 9.46; N -2.28 2.92 9.47; Cu 0.25 -2.91 -9.74; Cu 2.78 1.47 -9.74; Cu -3.56 -0.73 -9.74; Cu -1.03 3.64 -9.74; Cu -2.28 -2.92 -9.79; Cu 4.04 -0.74 -9.74; N -4.80 1.46 9.46; N -4.80 -1.46 9.47; Cu -4.81 1.46 -9.79; Cu 0.23 0.00 11.07; Cu -1.00 2.21 11.07; Cu -1.00 -2.21 11.07; Cu 1.53 2.17 11.07; Cu 1.53 -2.17 11.07; Cu -2.28 0.00 11.22; Cu -6.07 -0.74 -9.74; Cu 2.78 0.00 11.22; Cu -3.53 -2.17 11.07; Cu -3.53 2.17 11.07; N -7.33 0.00 9.33; Cu -4.83 0.00 11.07; Cu 5.28 0.00 11.07; Cu -7.33 0.00 11.22"}, "run_times": ["relaxations with the learned potential PET-MAD, which propose the guest's sites, 4 runs (108 to 147 atoms): 140 to 510 s each on 16 vCPUs (AMD EPYC, Intel Xeon).", "r²SCAN relaxation, 15 runs (108 to 148 atoms): 110 to 1,770 s each on 8 vCPUs (AMD EPYC, Intel Xeon).", "r²SCAN single point, with a search for lower electronic states, in the DFT code, 6 runs (108 to 148 atoms): 37 to 94 s each on one H100.", "r²SCAN single point, with a search for lower electronic states, in the DFT code (109 atoms): 39 s on one H200.", "PBEsol stresses of the perfect crystal, for its lattice, in the DFT code (1 atoms): 4 s on 16 vCPUs (AMD EPYC).", "PBEsol single point, with a search for lower electronic states, in the DFT code, 8 runs (108 to 148 atoms): 25 to 54 s each on one H100.", "RPBE stresses of the perfect crystal, for its lattice, in the DFT code (1 atoms): 5 s on 16 vCPUs (AMD EPYC).", "RPBE single point, with a search for lower electronic states, in the DFT code, 8 runs (108 to 148 atoms): 25 to 53 s each on one H100.", "r²SCAN single point, with a search for lower electronic states, in the DFT code, 7 runs (147 to 148 atoms): 803 to 2,471 s each on 16 vCPUs (AMD EPYC, Intel Xeon).", "r²SCAN relaxation, 8 runs (147 to 148 atoms): 15 to 39 s each on one H100."]}